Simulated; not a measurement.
{"formula": "MnHfSe3", "space_group": "Ama2", "property": "magnetic ground state among collinear orders", "method": {"name": "r²SCAN+rVV10", "program": "dft", "known_error": "On insulators without a U in our tests, it told rightly whether a magnet has a net moment or is an antiferromagnet in 124 of 135, missed measured ordered moments by 0.4 μB on average, and gave an order to 9 of 22 that really have none. Its competing phases and elements may have used any of our builds. Put on one zero, their energies agreed within 0.13 meV per atom in nine of ten, but about one magnetic run in fifty ended in another state."}, "notes": ["The moments are spins alone, and a site's is that within a sphere whose radius is about 0.4 of its atom's shortest bond.", "The values with spin–orbit coupling rest on a further run, with no atom moved and the spins started along c. All the others leave it out.", "Without a U, the gap in r²SCAN+rVV10 of a compound with moments on an open d shell can be several times too narrow."], "caution": "Some of these results are doubtful; see the notes after them.", "structure": {"cell": {"a": 3.803, "b": 19.097, "c": 6.582}, "sites": [["Mn", "4b", 0.25, 0.1529, 0], ["Hf", "4b", 0.25, 0.3433, 0.0416], ["Se", "4b", 0.25, 0.0911, 0.3515], ["Se", "4b", 0.25, 0.2494, 0.6852], ["Se", "4b", 0.25, 0.4188, 0.3517]], "relaxed_in": "r²SCAN+rVV10", "starting_structure": "a calculated one from the Alexandria database"}, "values": {"magnetic_order": "antiferromagnetic", "kind_of_order_is_decided_in_this_method": true, "net_moment_μB_per_formula_unit": 0.0, "site_moments_μB": {"Mn": [4.23, -4.23]}, "with_spin_orbit": {"sizes_of_spin_moments_μB": {"Mn": 4.23}}, "without_it_on_the_same_k_points": {"sizes_of_spin_moments_μB": {"Mn": 4.23}}, "list_of_orders": [{"order": "the ground state's order (spins opposed in all of the Mn–Mn pairs at 3.81 Å, half at 5.29 Å, half at 6.16 Å and none at 6.63 Å)", "energy_meV_per_magnetic_atom": -52}, {"order": "spins opposed in none of the Mn–Mn pairs at 3.81 Å, all at 5.29 Å, all at 6.16 Å and none at 6.63 Å", "energy_meV_per_magnetic_atom": -48}, {"order": "spins opposed in none of the Mn–Mn pairs at 3.81 Å, all at 5.29 Å, none at 6.16 Å and none at 6.63 Å", "energy_meV_per_magnetic_atom": -47}, {"order": "spins opposed in all of the Mn–Mn pairs at 3.81 Å, half at 5.29 Å, half at 6.16 Å and all at 6.63 Å", "energy_meV_per_magnetic_atom": -47}, {"order": "parallel spins", "energy_meV_per_magnetic_atom": 0}]}, "ground_state": {"method": "r²SCAN+rVV10", "program": "dft", "energy_above_hull_meV_per_atom": 92}, "notes_on_the_results": {"notes": ["By their coarse meshes of k-points, the list's energies can be several meV off.", "In a separate calculation of its elastic constants at 0 K, a strain lowered the structure's energy, so it came out mechanically unstable. These values are for it undistorted.", "The crystal's relaxation moved far from the starting structure.", "Spins are opposed in all of the Mn–Mn pairs at 3.80 Å and in half at 5.31 Å. The spins form (100) layers 1.9 Å apart, two up and two down.", "This is the lowest state found from 13 collinear starts. The list's distances and energies, per Mn, are from rougher runs with fewer k-points, on the structure relaxed from parallel spins. With the two compared states relaxed and with the full k-points, this state lies 58 meV per Mn below parallel spins. The list leaves out further states, from −33 up.", "By our own fit to the orders' energies, the couplings compete. So a non-collinear order, which this search leaves out, is likely to be lower.", "In its magnetic order, a distortion strains the crystal by up to 0.3% and shifts atoms by up to 0.03 Å, which is averaged out in the structure that is given. Before that averaging, Mn has 6 Se at 2.53 to 2.97 Å."]}}